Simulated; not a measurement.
{"formula": "Ag2WO4", "space_group": "Pnnm", "property": "the electronic and static permittivities, Born charges and optical vibrations at Γ", "method": {"name": "the dielectric response, starting from the crystal as relaxed in r²SCAN0", "program": "our DFT code", "run_in": "r²SCAN0", "by_quantity": ["birefringence: r²SCAN0, of the electrons alone, at long wavelengths; in size", "refractive index: r²SCAN0, of the electrons alone, at long wavelengths"], "in_general": "Perturbation theory gives the electronic permittivity and, except in most magnets, the Born charges. Where it can't take the ground state's functional, another stands in. Harmonic vibrations give the ions' part. Against measurements, r²SCAN's electronic permittivity was typically 5% off (HSE06's 2%), at worst 31% high or 66% low, and the top frequency 3%. Across 120 crystals, r²SCAN's static permittivity was typically 4% off below 20, and 21% above. Our DFT code gives the electrons' response and force constants. A repeat uses VASP. Our own scripts take slopes where runs give only forces or Berry phases, impose symmetry and sum rules, find the modes, and apply Gonze and Lee's formulas.", "caveats": ["Our DFT code calculated the response to a field and the vibrations at Γ by perturbation theory in r²SCAN0, for the relaxed crystal. The force constants come from a coarser k-mesh than usual, and are corrected by the change that r²SCAN shows between the two. The field's k-mesh was a little too coarse. So the response is corrected by two thirds of the change that r²SCAN shows from that mesh to a converged one, since HSE06's electronic permittivity changed by about that share in our tests.", "Those differ slightly, which adds to the error of any difference between the runs, and can by itself fail a check."]}, "caution": "Some of these results are doubtful; see the notes after them.", "structure": {"cell": {"a": 5.847, "b": 10.887, "c": 12.124}, "sites": [["Ag", "2a", 0, 0, 0], ["Ag", "2c", 0, 0.5, 0], ["Ag", "4e", 0, 0, 0.3245], ["Ag", "8h", 0.0189, 0.2418, 0.1771], ["W", "4f", 0, 0.5, 0.3551], ["W", "4g", 0.4648, 0.7494, 0], ["O", "4g", 0.2098, 0.6582, 0], ["O", "4g", 0.3542, 0.0893, 0], ["O", "8h", 0.1241, 0.8115, 0.3874], ["O", "8h", 0.1843, 0.5805, 0.2653], ["O", "8h", 0.2017, 0.3701, 0.3895]], "relaxed_in": "r²SCAN0", "starting_structure": "a calculated one from the Materials Project"}, "values": {"electronic_permittivity": 4.23, "static_permittivity": 16.1, "refractive_index": 2.057, "birefringence": 0.038, "lowest_optical_vibration_at_Γ_in_cm⁻¹": -8, "highest_vibration_at_Γ_without_the_longitudinal_shift_in_cm⁻¹": 934, "highest_vibration_at_Γ_with_the_longitudinal_shift_in_cm⁻¹": 934}, "notes_on_the_results": {"notes": ["Our DFT code calculated the response to a field and the vibrations at Γ by perturbation theory in r²SCAN0, for the relaxed crystal. The force constants come from a coarser k-mesh than usual, and are corrected by the change that r²SCAN shows between the two. The field's k-mesh was a little too coarse. So the response is corrected by two thirds of the change that r²SCAN shows from that mesh to a converged one, since HSE06's electronic permittivity changed by about that share in our tests. Uncorrected, its mean is 4.22.", "Electronic permittivity ε∞, with the ions held: 4.30 along a, 4.25 along b and 4.15 along c, with a mean of 4.23. Well below the gap and above the vibrations, the mean gives a refractive index of 2.057, and the birefringence is 0.038.", "Born charges in e, as means over directions, with their range over an element's sites: Ag +1.28 to +1.48, W +5.89 to +6.16, O −2.43 to −2.05.", "Static permittivity, with the ions free and the cell held: 11.5 along a, 14.0 along b and 22.8 along c, with a mean of 16.1. Of the 11.9 that the ions add to the mean, 1.74 comes from the vibration at 76 cm⁻¹ (kinetic energy 85% Ag), 1.42 from that at 61 cm⁻¹ (79% Ag and 15% W) and 1.14 from that at 39 cm⁻¹ (94% Ag). No mean frequency of the polar vibrations is given, since the lowest vibration came out imaginary.", "Optical vibrations at Γ, without the longitudinal shift, run from 8i to 934 cm⁻¹, and number 165. The lowest one's kinetic energy is 44% W, 42% O and 14% Ag, and the highest one's 96% O. With the field that a long polar wave brings, the polar vibrations reach 927 cm⁻¹ at most, so the highest frequency is still the 934 of one that isn't polar.", "The lowest frequency is too near zero to tell whether the crystal would distort, since for such a vibration a real one under 22 cm⁻¹ can't be told from an imaginary one.", "By site, the lowest vibration's kinetic energy is 27% W2, 23% O3, 17% W1, 12% O4 and 11% Ag4."], "on_the_method": {"caveats": ["No mean frequency of the polar vibrations is given, since the lowest vibration came out imaginary.", "The lowest frequency is too near zero to tell whether the crystal would distort, since for such a vibration a real one under 22 cm⁻¹ can't be told from an imaginary one."]}}, "run_times": {"this_calculation": ["Our DFT code, r²SCAN0 DFPT Γ-point phonons with their ground state (56 atoms, 6 k-points): 6.1 h on 32 vCPUs (Intel Xeon).", "Our DFT code, r²SCAN DFPT Γ-point phonons with their ground state, 2 runs (56 atoms): 3.1 min (6 k-points) and 6.9 min (24 k-points) on 16 vCPUs (AMD EPYC).", "Our DFT code, r²SCAN0 single point (56 atoms, 12 k-points): 67 s on 16 vCPUs (AMD EPYC).", "Our DFT code, r²SCAN0 DFPT permittivity and Born charges with their ground state (56 atoms, 12 k-points): 33 min on 32 vCPUs (AMD EPYC).", "Our DFT code, r²SCAN DFPT permittivity and Born charges with their ground state (56 atoms, 12 k-points): 11 min on 16 vCPUs (Intel Xeon).", "Our DFT code, r²SCAN DFPT permittivity and Born charges with their ground state (56 atoms, 24 k-points, further k-points of its own for the field's response): 4.0 min on 16 vCPUs (Intel Xeon).", "Together these used 220 vCPU-hours."]}}